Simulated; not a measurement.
{"formula": "AgInF4", "space_group": "P2_1/c", "property": "Seebeck coefficient against doping and temperature", "of": {"carriers": "holes"}, "method": {"name": "Boltzmann equation at a constant relaxation time, on r²SCAN's bands with spin–orbit coupling", "program": "Our DFT code and BoltzTraP2 26.3.1", "known_error": "In our only tests with gaps over 1 eV in r²SCAN, on three oxides and TiCoSb, whose gaps reach 2.2 eV, it fell short of all 14 measured coefficients, typically by a third."}, "notes": ["BoltzTraP2 interpolated the bands from 157 k-points that symmetry leaves distinct, and misses further points near the edges by about 1 meV.", "Each mass is that of one parabolic band with as many holes and the same conductivity or Seebeck coefficient. Those are of the holes alone, and count the undoped crystal's own among them.", "While one sign of carrier conducts, the coefficient depends on how the relaxation time changes with energy, and not on its length. The second set of values has scattering in proportion to the density of states, which in doped crystals missed measurements by more, nearly always falling short, and sometimes had the wrong sign.", "Doping only moves the Fermi level in the static crystal's bands, which is crude at 10²¹ per cm³. Phonon drag and polarons are left out, and whether the crystal can be so doped or so heated isn't calculated.", "The remaining notes are on the crystal's structure and ground state.", "r²SCAN puts Cu's and Ag's filled d levels too high, so such a compound's gap is typically 1 to 2 eV too narrow, and can close."], "caution": "Some of these results are doubtful; see the notes after them.", "values": {"net_doping_per_cm3": [1e+18, 1e+19, 1e+20, 1e+21], "seebeck_coefficient_microvolt_per_K": {"300 K": [712, 514, 317, 129], "600 K": [774, 576, 377, 180], "900 K": [267, 594, 404, 204]}, "seebeck_coefficient_with_scattering_by_density_of_states_microvolt_per_K": {"300 K": [671, 473, 279, 103], "600 K": [738, 544, 346, 150], "900 K": [-722, 318, 374, 178]}, "seebeck_coefficient_by_axis_microvolt_per_K": {"best conducting": {"300 K": [716, 518, 320, 130], "600 K": [771, 573, 374, 175], "900 K": [412, 592, 398, 198]}, "second": {"300 K": [712, 514, 317, 131], "600 K": [779, 581, 382, 186], "900 K": [372, 603, 410, 211]}, "third": {"300 K": [649, 451, 254, 74], "600 K": [742, 545, 348, 166], "900 K": [-669, 469, 399, 209]}}, "conductivity_over_relaxation_time_1e18_per_ohm_m_s": {"300 K": [0.0053, 0.053, 0.53, 4.8], "600 K": [0.0042, 0.042, 0.41, 3.8], "900 K": [0.0048, 0.032, 0.31, 2.9]}, "conductivity_over_relaxation_time_by_axis_1e18_per_ohm_m_s": {"best conducting": {"300 K": [0.0085, 0.085, 0.84, 7.9], "600 K": [0.0067, 0.067, 0.66, 6.1], "900 K": [0.0066, 0.05, 0.49, 4.5]}, "second": {"300 K": [0.007, 0.07, 0.69, 6.3], "600 K": [0.0056, 0.056, 0.55, 5.1], "900 K": [0.006, 0.044, 0.43, 4.0]}, "third": {"300 K": [0.0005, 0.005, 0.047, 0.27], "600 K": [0.00026, 0.0026, 0.025, 0.2], "900 K": [0.0017, 0.002, 0.018, 0.16]}}, "undoped_seebeck_coefficient_microvolt_per_K": {"900 K": -608}, "undoped_seebeck_coefficient_with_scattering_by_density_of_states_microvolt_per_K": {"900 K": -644}, "undoped_seebeck_coefficient_by_axis_microvolt_per_K": {"best conducting": {"900 K": -580}, "second": {"900 K": -577}, "third": {"900 K": -674}}, "undoped_conductivity_over_relaxation_time_1e18_per_ohm_m_s": {"900 K": 0.01}, "undoped_conductivity_over_relaxation_time_by_axis_1e18_per_ohm_m_s": {"best conducting": {"900 K": 0.01}, "second": {"900 K": 0.01}, "third": {"900 K": 0.0092}}, "undoped_carriers_of_each_sign_per_cm3": {"900 K": 1.7e+17}, "fermi_level_below_the_valence_band_top_eV": {"300 K": [-0.15, -0.09, -0.03, 0.05], "600 K": [-0.36, -0.24, -0.12, 0.01], "900 K": [-0.59, -0.41, -0.23, -0.04]}, "conductivity_mass_in_electron_masses": {"300 K": [5.3, 5.3, 5.3, 5.9], "600 K": [6.8, 6.8, 6.8, 7.4], "900 K": [8.9, 8.9, 9.0, 9.8]}, "seebeck_mass_in_electron_masses": {"300 K": [5.5, 5.4, 5.4, 5.0], "600 K": [4.4, 4.4, 4.4, 4.0], "900 K": [3.6, 3.6, 3.6, 3.3]}, "highest_power_factor_over_relaxation_time_1e10_W_per_m_K2_s": {"300 K": 8.5, "600 K": 12, "900 K": 12}, "doping_at_that_power_factor_per_cm3": {"300 K": 6e+20, "600 K": 9e+20, "900 K": 1e+21}, "seebeck_coefficient_at_that_power_factor_microvolt_per_K": {"300 K": 168, "600 K": 186, "900 K": 204}, "gap_of_these_bands_eV": 1.16}, "structure": {"cell": {"a": 5.882, "b": 5.336, "c": 5.649, "beta": 97.83}, "sites": [["Ag", "2a", 0, 0, 0], ["In", "2d", 0.5, 0, 0.5], ["F", "4e", 0.1866, 0.1479, 0.3856], ["F", "4e", 0.384, 0.6804, 0.2945]], "relaxed_in": "r²SCAN", "starting_structure": "a calculated one from the Open Quantum Materials Database"}, "ground_state": {"method": "r²SCAN", "program": "our DFT code", "energy_above_hull_meV_per_atom": 18, "magnetic_order": "none"}, "repeats": [{"of": "Boltzmann transport at a constant relaxation time", "report": ["It rests on VASP's bands in r²SCAN, with spin–orbit coupling. Only the bands were repeated. Any amount by which they were moved apart is set by the first code's gaps, and is unchecked. The interpolation, the sums and what is assumed of the scattering are the same for both codes.", "The bands then have a gap of 1.16 eV.", "At the same dopings, the Seebeck coefficients in μV/K are 712, 514, 317 and 129 at 300 K; 774, 576, 377 and 180 at 600 K; 268, 594, 404 and 204 at 900 K.", "Undoped, the coefficient is −607 at 900 K.", "The doped conductivities over the relaxation time, in 10¹⁸/(Ω m s), are 0.0053, 0.053, 0.53 and 4.8 at 300 K; 0.0042, 0.042, 0.41 and 3.8 at 600 K; 0.0048, 0.032, 0.31 and 2.9 at 900 K."], "run_times": {"this_calculation": ["BoltzTraP2, band interpolation and Boltzmann transport (12 atoms, 7 bands, 157 irreducible k-points): 7 s on 4 vCPUs (AMD EPYC).", "BoltzTraP2, band interpolation and search for valleys (12 atoms, 7 bands, 157 irreducible k-points): 3 s on 4 vCPUs (AMD EPYC)."]}}], "notes_on_the_results": {"notes": ["The undoped crystal's own electrons and holes change the coefficient by 10 μV/K or more up to 10¹⁸ per cm³ at 900 K, and the second set's often at heavier doping and lower temperature too. Those values hang on the gap, and on giving electrons and holes the same relaxation time. r²SCAN usually makes a gap too narrow. HSE06 gives these bands a gap of 2.61 eV.", "The holes are so heavy that they may hop rather than move in bands, which the calculation assumes.", "The bands have a gap of 1.16 eV, against a gap of 1.21 eV without spin–orbit coupling.", "Within 0.3 eV of their top, the valence bands have maxima at Γ (one valley) and at the zone-boundary point k = (0.5, 0.5, −0.5) (one valley, 0.27 eV lower). Here k is in the reciprocal axes of the conventional cell. Valleys with a barrier of under 15 meV between them count as one.", "The undoped values hang on the gap, and the coefficient above all on the assumption that electrons and holes have the same relaxation time. At 300 and 600 K the gap is too wide for the sums to give them.", "The values without an axis are for grains of all orientations side by side. In so low a symmetry the axes are the conductivity's principal ones, which are found anew at each doping and temperature. It can conduct under 5% as well along the third as it does at best, so the coefficient there is of little use, and a few carriers of the other sign can set it.", "The highest power factor is sought among the dopings of 10¹⁷ to 10²¹ per cm³ that give the coefficient the carriers' own sign, and leave the Fermi level within 0.5 eV of the gap. At 900 K it is still rising at one of those limits."]}, "run_times": {"this_property": ["Our DFT code, r²SCAN+SOC single point with band energies, 3 runs (12 atoms, 48 k-points): from 9 s (bands at 73 k-points) to 17 s (bands at 42 k-points) on 16 vCPUs, summing to 40 s.", "BoltzTraP2, band interpolation and Boltzmann transport (12 atoms, 7 bands, 157 irreducible k-points): 5 s on 4 vCPUs (AMD EPYC).", "BoltzTraP2, band interpolation and search for valleys (12 atoms, 7 bands, 157 irreducible k-points): 3 s on 4 vCPUs (AMD EPYC).", "Together these used 11 vCPU-minutes."]}}